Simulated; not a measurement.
{"subject": "3C-SiC with Sn on 6.25% of the C sites (3.0×10²¹ cm⁻³)", "series": ["Dopants on 6.25% of the C sites of 3C-SiC (3.0×10²¹ cm⁻³)", "Sn on C in 3C-SiC"], "host": {"name": "3C-SiC", "space_group": "F-43m", "conventional_vectors_ang": {"a": [4.357, 0.0, 0.0], "b": [0.0, 0.0, 4.357], "c": [0.0, -4.357, 0.0]}, "about": "Its lattice was relaxed beforehand in our DFT code, with r²SCAN.", "conduction_edge_at": "X", "valence_edge_at": "Γ"}, "cell": {"about": "One neutral dopant in a periodic cell with the undoped lattice, so the dopants form an ordered array, all of them substitutional, with no pairs, clusters or compensating defects. It doesn't show whether so much can be dissolved, or how much of it would be active in a real sample. In particular, one neutral dopant can't form a negative DX centre by taking another's electron.", "formula": "Si16C15Sn", "nearest_dopants_apart_ang": 7.5, "vectors_ang": [[-4.357, 4.357, 4.357], [4.357, -4.357, 4.357], [4.357, 4.357, -4.357]]}, "structure": {"method": "r²SCAN in VASP 6.6.1 (our patched build), on a k-mesh of 4×4×4, shifted off Γ, with our own optimiser. PBEsol first relaxed 6 starts with no symmetry in a cell of 64 atoms: the dopant on its site, with its neighbours moved out or in, with a bond broken in either of two ways, and shaken. r²SCAN then relaxed the lowest few there, each with the symmetry that it nearly had, and the best once more with no symmetry and a bond stretched. The lowest, and up to three others that might be lower at this concentration, were then relaxed in this cell. A form with less symmetry is taken only if it's lower by about 0.03 eV. In r²SCAN, a dopant whose valence differs from the replaced atom's began with a moment, and unless one is given lost it, or was lower without it. A hybrid's own relaxation, which wasn't run, might trap a carrier that this leaves free.", "site": "C site, beside 4 Si", "point_group": "-43m", "keeps_the_site's_symmetry": true, "dopant's_move_ang": 0.0, "bonds_ang": ["Si 2.270", "Si 2.270", "Si 2.270", "Si 2.270"], "the_replaced_atom's_bonds_ang": ["Si 1.887", "Si 1.887", "Si 1.887", "Si 1.887"], "atoms_near_the_dopant_ang": ["Sn 0.000 0.000 0.000", "Si -1.310 1.310 1.310", "Si -1.310 -1.310 -1.310", "Si 1.310 1.311 -1.310", "Si 1.310 -1.310 1.311", "C 0.001 -2.243 -2.243", "C 2.243 -0.001 -2.243", "C 2.243 -2.243 -0.001", "C -0.001 -2.243 2.243", "C -0.001 2.243 -2.243", "C -2.243 -0.001 2.243", "C 2.243 2.243 0.001", "C 2.243 0.001 2.243", "C -2.243 2.243 -0.001", "C 0.001 2.243 2.243", "C -2.243 0.001 -2.243", "C -2.243 -2.243 0.001", "Si -1.058 -1.058 3.277", "Si 3.277 1.058 1.058", "Si -1.058 3.277 -1.058", "Si 1.058 -3.276 -1.058", "Si 1.058 3.276 1.058", "Si 1.058 1.058 3.276", "Si 1.058 -1.058 -3.276", "Si -1.058 -3.276 1.058", "Si 3.276 -1.058 -1.058", "Si -1.058 1.058 -3.276", "Si -3.277 1.058 -1.058", "Si -3.277 -1.058 1.058"]}, "lattice_strain": {"method": "r²SCAN in VASP 6.6.1 (our patched build): the doped cell's stress, less the undoped cell's and corrected for the plane waves' cutoff and the forces left on its atoms, over the host's stiffness. This is the strain that would free the cell, to first order, averaged over the dopant's orientations. It includes the free carriers' own effect. The bands below are at the undoped lattice, and the gap's further change is the undoped host's under this strain, in r²SCAN.", "known_error": "Against measured lattices, for 17 dopants in Si, Ge, diamond, GaAs, GaSb and two oxides, the median error in the strain over the dopants' density was 0.25 Å³, or 9%, with every sign right, which passed our check. In those oxides, Nb's in SrTiO₃ was 1% too large, and Sn's in In₂O₃ 37% too small. It has no layered host.", "mean_linear_strain_percent": 2.437, "linear_strain_over_the_dopants'_density_ang3": 8.06, "gap's_further_change_eV": 0.047}, "bands": {"method": "Each method is a self-consistent run in VASP 6.6.1 (our patched build) on the structure above, with a Gaussian smearing of 0.08 eV and no spin–orbit coupling. Our own script unfolds its orbitals by projecting them on the host's Bloch states. A doped cell's band edge is where most of the weight of the host's edge state has gone, so the dopant's own states may lie in the gap beyond it. Where the dopant splits degenerate states, an edge or valley is the mean of those that fold onto one k-point of the cell. Changes are from the same cell with no dopant, and an edge's own shift is against the mean potential at the cores of the host's atoms beyond the dopant's neighbours. A share on an atom is that of the weight within all the atoms' spheres. Carriers count as free where over half of their orbital (or 35%, if that gives a whole number of them) lies on the host's few states nearest the edge, or nearly all on its nearest dozen, and the edge itself holds some. Two filled orbitals that share one such state evenly count as one. The plane waves reach 430 eV, with the PAW files C_GW, Si_GW and Sn_d. Levels are from the doped cell's valence edge, and their ranges are over the k-points that were run. The dopant's own are the states with over a quarter of their weight on it, within the energies that were looked at. For these levels, an edge that isn't well defined is taken as the undoped cell's, aligned by the potential at the cores, or, in a cell with no free carriers or partly filled band, as its lowest empty level, if that is higher.", "known_error": "For 11 isovalent dopants in tetrahedral hosts and In₂O₃, HSE06's change of gap, with the lattice free, always had the measured sign, and a median error of 0.02 eV, or 18% (15 to 34% in the meta-GGAs). It missed our check on the differences between one host's dopants. In our tests on F in ZnO and Al in Si, a cutoff of 620 eV with finer grids moved the meta-GGAs' change of gap, Fermi level and mass by at most 1%. For Al in 54 atoms of Si, a finer k-mesh moved HSE06's by 3%, 1% and under 1%. The array's shape matters. For 147 dopants in two shapes of cell, scaled to one concentration, r²SCAN's change of gap differed by a median of 0.012 eV (28% of it), and for one in ten by over 0.04 eV, or more than its own size.", "HSE06, a screened hybrid": {"k_mesh": "3×3×3, through Γ", "spin": "It was run without spin.", "outcome": "It gives no free carriers.", "undoped_gap_eV": 2.223, "conduction_edge": {"note": "It isn't well defined, since the dopant spreads its weight over levels that lie well apart.", "split_between": [{"shift_eV": -0.685, "weight_percent": 29}, {"shift_eV": 0.174, "weight_percent": 64}]}, "valence_edge": {"note": "It isn't well defined, since the dopant spreads its weight over levels that lie well apart.", "split_between": [{"shift_eV": -0.642, "weight_percent": 58}, {"shift_eV": 1.255, "weight_percent": 35}]}, "gap_between_the_cell's_filled_and_empty_bands_at_the_k_points_run_eV": 0.283, "conduction_band_at_the_level_that_one_electron_for_each_dopant_would_reach": {"slope_over_the_undoped_band's": 1.01, "at_each_pair_of_k_points": [0.99, 1.02], "with_only_the_seven_nearest_put_down_to_the_array": 1.0, "with_the_array's_own_slowing": 1.02, "weight_kept_percent": 79, "on_the_dopant_percent": 8.8, "mostly_in_its_shell": "p", "on_the_replaced_atom_when_undoped_percent": 1.5}, "impurity_bands_in_the_gap": [{"range_at_its_few_k_points_eV": [0.35, 1.26], "on_the_dopant_percent": 34, "on_its_neighbours_percent": 21, "can_hold_electrons": 6}], "dopant's_own_levels": [{"shell": "p", "range_at_its_few_k_points_eV": [0.66, 0.76], "on_the_dopant_percent": 35}], "energies_looked_at_eV": [-1.4, 5.7], "notes": ["Its k-mesh is too coarse to give a wide band's mean level or filling, and may part one such band into several entries."]}, "r²SCAN, a meta-GGA": {"k_mesh": "6×6×6, shifted off Γ", "spin": "It was run without spin.", "outcome": "It adds no carriers of its own, but the cell has no gap, and so is a semimetal.", "undoped_gap_eV": 1.72, "conduction_edge": {"note": "It isn't well defined, since the dopant spreads its weight over levels that lie well apart.", "split_between": [{"shift_eV": -0.677, "weight_percent": 29}, {"shift_eV": 0.193, "weight_percent": 64}]}, "valence_edge": {"note": "It isn't well defined, since the dopant spreads its weight over levels that lie well apart.", "split_between": [{"shift_eV": -0.628, "weight_percent": 57}, {"shift_eV": 1.197, "weight_percent": 36}]}, "gap_between_the_cell's_filled_and_empty_bands_at_the_k_points_run_eV": 0.0, "conduction_band_at_the_level_that_one_electron_for_each_dopant_would_reach": {"slope_over_the_undoped_band's": 1.0, "at_each_pair_of_k_points": [0.98, 1.02], "with_only_the_seven_nearest_put_down_to_the_array": 1.0, "with_the_array's_own_slowing": 1.02, "weight_kept_percent": 78, "on_the_dopant_percent": 8.6, "mostly_in_its_shell": "p", "on_the_replaced_atom_when_undoped_percent": 1.5}, "impurity_bands_in_the_gap": [{"mean_eV": 0.43, "range_eV": [0.2, 1.04], "filled_percent": 100, "on_the_dopant_percent": 35, "on_its_neighbours_percent": 22, "can_hold_electrons": 2}, {"mean_eV": 0.8, "range_eV": [0.46, 1.2], "filled_percent": 100, "on_the_dopant_percent": 33, "on_its_neighbours_percent": 20, "can_hold_electrons": 4}], "dopant's_own_levels": [{"shell": "p", "lies": "in the gap", "mean_eV": 0.66, "range_eV": [0.2, 1.11], "filled_percent": 100, "on_the_dopant_percent": 34}], "energies_looked_at_eV": [-1.3, 5.2]}, "TASK, a meta-GGA made for band gaps": {"k_mesh": "6×6×6, shifted off Γ", "spin": "It was run without spin.", "outcome": "It adds no carriers of its own, but the cell has no gap, and so is a semimetal.", "undoped_gap_eV": 1.99, "conduction_edge": {"note": "It isn't well defined, since the dopant spreads its weight over levels that lie well apart.", "split_between": [{"shift_eV": -0.795, "weight_percent": 29}, {"shift_eV": 0.22, "weight_percent": 64}]}, "valence_edge": {"note": "It isn't well defined, since the dopant spreads its weight over levels that lie well apart.", "split_between": [{"shift_eV": -0.643, "weight_percent": 57}, {"shift_eV": 1.308, "weight_percent": 36}]}, "gap_between_the_cell's_filled_and_empty_bands_at_the_k_points_run_eV": 0.001, "conduction_band_at_the_level_that_one_electron_for_each_dopant_would_reach": {"slope_over_the_undoped_band's": 1.0, "at_each_pair_of_k_points": [0.98, 1.02], "with_only_the_seven_nearest_put_down_to_the_array": 1.0, "with_the_array's_own_slowing": 1.03, "weight_kept_percent": 75, "on_the_dopant_percent": 8.7, "mostly_in_its_shell": "p", "on_the_replaced_atom_when_undoped_percent": 1.6}, "impurity_bands_in_the_gap": [{"mean_eV": 0.5, "range_eV": [0.26, 1.2], "filled_percent": 100, "on_the_dopant_percent": 36, "on_its_neighbours_percent": 22, "can_hold_electrons": 2}, {"mean_eV": 0.89, "range_eV": [0.53, 1.31], "filled_percent": 100, "on_the_dopant_percent": 33, "on_its_neighbours_percent": 19, "can_hold_electrons": 4}], "dopant's_own_levels": [{"shell": "p", "lies": "in the gap", "mean_eV": 0.74, "range_eV": [0.26, 1.21], "filled_percent": 100, "on_the_dopant_percent": 34}], "energies_looked_at_eV": [-1.4, 5.5]}, "LAK, a meta-GGA made for gaps and bonding": {"k_mesh": "6×6×6, shifted off Γ", "spin": "It was run without spin.", "outcome": "It gives no free carriers.", "undoped_gap_eV": 2.134, "conduction_edge": {"note": "It isn't well defined, since the dopant spreads its weight over levels that lie well apart.", "split_between": [{"shift_eV": -0.848, "weight_percent": 29}, {"shift_eV": 0.179, "weight_percent": 64}]}, "valence_edge": {"note": "It isn't well defined, since the dopant spreads its weight over levels that lie well apart.", "split_between": [{"shift_eV": -0.623, "weight_percent": 58}, {"shift_eV": 1.277, "weight_percent": 35}]}, "gap_between_the_cell's_filled_and_empty_bands_at_the_k_points_run_eV": 0.008, "conduction_band_at_the_level_that_one_electron_for_each_dopant_would_reach": {"slope_over_the_undoped_band's": 1.02, "at_each_pair_of_k_points": [1.0, 1.04], "with_only_the_seven_nearest_put_down_to_the_array": 1.02, "with_the_array's_own_slowing": 1.05, "weight_kept_percent": 73, "on_the_dopant_percent": 9.3, "mostly_in_its_shell": "p", "on_the_replaced_atom_when_undoped_percent": 1.4}, "impurity_bands_in_the_gap": [{"mean_eV": 0.53, "range_eV": [0.3, 1.28], "filled_percent": 100, "on_the_dopant_percent": 37, "on_its_neighbours_percent": 23, "can_hold_electrons": 2}, {"mean_eV": 0.89, "range_eV": [0.56, 1.28], "filled_percent": 100, "on_the_dopant_percent": 34, "on_its_neighbours_percent": 20, "can_hold_electrons": 4}], "dopant's_own_levels": [{"shell": "p", "lies": "in the gap", "mean_eV": 0.75, "range_eV": [0.3, 1.19], "filled_percent": 100, "on_the_dopant_percent": 35}], "energies_looked_at_eV": [-1.3, 5.6]}, "agreement": "The methods agree on the number of free carriers."}, "run_times": ["PBEsol relaxation of a doped cell in VASP, 6 runs (64 atoms): 143 to 324 s each on 8 vCPUs (AMD EPYC, Intel Xeon).", "r²SCAN relaxation of a doped cell in VASP, 2 runs (32 to 64 atoms): 350 to 523 s each on 8 vCPUs (Intel Xeon).", "r²SCAN relaxation of a doped cell in VASP (64 atoms): 1,809 s on 16 vCPUs (AMD EPYC).", "r²SCAN stress of the doped cell in VASP (32 atoms): 277 s on 8 vCPUs (Intel Xeon).", "r²SCAN stress of the undoped cell in VASP (32 atoms): 257 s on 8 vCPUs (AMD EPYC).", "r²SCAN bands of the doped cell in VASP (32 atoms): 318 s on 8 vCPUs (Intel Xeon).", "r²SCAN bands of the undoped cell in VASP (32 atoms): 164 s on 16 vCPUs (AMD EPYC).", "TASK bands of the doped cell in VASP (32 atoms): 230 s on 8 vCPUs (Intel Xeon).", "TASK bands of the undoped cell in VASP (32 atoms): 177 s on 16 vCPUs (AMD EPYC).", "LAK bands of the doped cell in VASP (32 atoms): 354 s on 8 vCPUs (Intel Xeon).", "LAK bands of the undoped cell in VASP (32 atoms): 144 s on 16 vCPUs (AMD EPYC).", "HSE06 bands of the doped cell in VASP (32 atoms): 611 s on 32 vCPUs (AMD EPYC).", "HSE06 bands of the undoped cell in VASP (32 atoms): 540 s on 32 vCPUs (Intel Xeon)."]}